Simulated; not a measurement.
{"formula": "NbMnRhGa", "space_group": "F-43m", "property": "orbital make-up of the electronic states", "method": {"name": "r²SCAN, with Löwdin's projections of the states", "program": "our DFT code", "known_error": "In our tests on 61 crystals, our DFT code and VASP agreed within 0.05 eV on a centre and 1 point on a share nine times in ten, but another choice of orbitals often changes a share by 10 to 60% of itself, and typically moves a centre by 0.1 eV, or by 0.3 for an early metal's d and 0.7 for a metal's p."}, "notes": ["Our DFT code projects the states on free atoms' orbitals, made orthogonal by Löwdin's method, and our own script averages over energy, so counts and shares are approximate.", "A shell's centre is the mean energy of the middle 80% of its filled states, over all its element's atoms, and its marks are the means around their 10% and 90% points. Its count includes its share of the bonds, so a formally empty shell has one too.", "Energies are from the Fermi level, and states are counted down to −12 eV, or −17 for Nb 4d, Ga 4s and Ga 4p. A shell may have gaps between its marks, so its centre is a mean and needn't be a level. Weight in a distant band can pull a mark far out, and the centre too.", "Densities of states are of both spins, and are converged to about 5%, except beside narrow peaks and in dips. Those at the Fermi level are averaged over about 0.1 eV, so beside a steep edge they take in its tail.", "The rest of the states lies in shells that aren't named, such as most elements' outer s, or in no orbital, as between the atoms. Most metals' empty p shells aren't projected on, so their neighbours' counts and shares take in part of that weight.", "The remaining notes are on the crystal's structure and ground state.", "r²SCAN can give a metal moments that are too large, or that the real one lacks, and can choose the wrong order."], "caution": "The crystal's structure or ground state is in some doubt; see the notes after the results.", "structure": {"cell": {"a": 6.185}, "sites": [["Nb", "4a", 0, 0, 0], ["Mn", "4c", 0.25, 0.25, 0.25], ["Rh", "4d", 0.75, 0.75, 0.75], ["Ga", "4b", 0.5, 0.5, 0.5]], "relaxed_in": "r²SCAN", "starting_structure": "a calculated one from the Open Quantum Materials Database"}, "values": {"filled_shells": {"Nb 4d": {"electrons_per_atom": 4.2, "centre_eV": -3.01, "lower_mark_eV": -5.8, "upper_mark_eV": -0.6}, "Mn 3d": {"electrons_per_atom": 5.7, "centre_eV": -2.57, "lower_mark_eV": -4.4, "upper_mark_eV": -0.6}, "Rh 4d": {"electrons_per_atom": 8.2, "centre_eV": -3.6, "lower_mark_eV": -5.2, "upper_mark_eV": -1.8}, "Ga 4s": {"electrons_per_atom": 1.1, "centre_eV": -7.83, "lower_mark_eV": -9.0, "upper_mark_eV": -3.2}, "Ga 4p": {"electrons_per_atom": 2.6, "centre_eV": -3.72, "lower_mark_eV": -5.8, "upper_mark_eV": -1.1}}, "states_at_the_fermi_level_per_eV_per_atom": 0.69, "mean_states_per_eV_per_atom_in_ranges_from_the_fermi_level": {"−1.5 to 0 eV": 0.58, "−0.3 to 0 eV": 0.6, "0 to 0.3 eV": 0.98, "0 to 1.5 eV": 0.84}, "shares_at_the_fermi_level_percent": {"Mn 3d": 35, "Nb 4d": 28, "Rh 4d": 21, "Ga 4p": 7, "Ga 4s": 1, "the rest": 8}, "states_at_the_fermi_level_per_eV_per_atom_of_its_element": {"Nb 4d": 0.76, "Mn 3d": 0.97, "Rh 4d": 0.58, "Ga 4s": 0.037, "Ga 4p": 0.18}}, "ground_state": {"method": "r²SCAN", "program": "our DFT code", "energy_above_hull_meV_per_atom": 149, "magnetic_order": "antiferromagnetic"}, "notes_on_the_results": {"notes": ["Within 1.5 eV of the Fermi level the density of states, per eV and atom and averaged over about 0.1 eV, is highest (1.14) at +1.30 eV. Within 1.5 eV of the Fermi level it is lowest (0.30) at −1.25 eV.", "The remaining notes are on the crystal's structure and ground state.", "In its magnetic order, a distortion strains the crystal by up to 0.4%, which is averaged out in the structure that is given."]}, "run_times": {"this_property": ["Our DFT code, r²SCAN single point with density of states (8 atoms, 384 k-points, 2,475-point k-mesh for the density of states, spin-polarised): 88 s on 16 vCPUs (Intel Xeon)."]}}